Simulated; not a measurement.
{"formula": "Sc4Ti2C3S3", "space_group": "C2/c", "property": "electric field gradients and quadrupole couplings", "method": {"name": "r²SCAN", "program": "dft", "known_error": "In our tests on 74 crystals, 83 quadrupole couplings of various elements lay typically 10% from the measured ones, and within 25% four times in five, though small ones can be far off."}, "notes": ["The gradients are for atoms at rest. Vzz is the tensor's principal value of largest size. A coupling is the size of eQVzz/h, for the isotope's tabulated quadrupole moment Q (Stone, IAEA, INDC(NDS)-0833, 2021). A site's number counts its element's sites in the structure's order."], "caution": "Some of these results are doubtful; see the notes after them.", "values": {"sites": {"Sc1": {"Vzz_1e21_V_per_m2": 1.18, "asymmetry": 0.64, "Vzz_axis": "towards a neighbouring C", "isotope": "45Sc", "quadrupole_coupling_size_MHz": 6.28, "highest_NQR_line_MHz": 1.29}, "Sc2": {"Vzz_1e21_V_per_m2": 1.08, "asymmetry": 0.81, "Vzz_axis": "towards a neighbouring C", "isotope": "45Sc", "quadrupole_coupling_size_MHz": 5.76, "highest_NQR_line_MHz": 1.15}, "Ti": {"Vzz_1e21_V_per_m2": 2.18, "asymmetry": 0.51, "isotope": "49Ti", "quadrupole_coupling_size_MHz": 13.0, "highest_NQR_line_MHz": 2.72}, "C1": {"Vzz_1e21_V_per_m2": -0.3, "asymmetry": 0.97}, "C2": {"Vzz_1e21_V_per_m2": 0.39, "asymmetry": 0.37}, "S1": {"Vzz_1e21_V_per_m2": 2.82, "asymmetry": 0.82, "isotope": "33S", "quadrupole_coupling_size_MHz": 4.73, "highest_NQR_line_MHz": 2.61}, "S2": {"Vzz_1e21_V_per_m2": 2.41, "asymmetry": 0.98, "isotope": "33S", "quadrupole_coupling_size_MHz": 4.04, "highest_NQR_line_MHz": 2.32}}}, "structure": {"cell": {"a": 10.062, "b": 5.816, "c": 12.18, "beta": 105.95}, "sites": [["Sc", "8f", 0.119, 0.0803, 0.1059], ["Sc", "8f", 0.213, 0.0849, 0.394], ["Ti", "8f", 0.0539, 0.4156, 0.9068], ["C", "4c", 0.25, 0.25, 0], ["C", "8f", 0.0771, 0.2685, 0.5], ["S", "4e", 0, 0.903, 0.25], ["S", "8f", 0.1602, 0.4231, 0.2501]], "relaxed_in": "r²SCAN", "starting_structure": "a calculated one from the Open Quantum Materials Database"}, "ground_state": {"method": "r²SCAN", "program": "dft", "energy_above_hull_meV_per_atom": 92, "magnetic_order": "none"}, "notes_on_the_results": {"notes": ["At Ti, C1, C2, S1 and S2, a coarser mesh of k-points may change the gradient by up to a quarter, or by 0.04 × 10²¹ V/m² where it is small.", "Where the asymmetry is near 1, Vzz's sign and axis say little."]}, "run_times": {"this_property": ["r²SCAN single point with electric field gradients, 2 runs (24 atoms): 17 s (288 k-points) and 35 s (605 k-points) on 16 vCPUs (Intel Xeon)."]}}